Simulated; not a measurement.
{"formula": "In2HfI2Cl4", "space_group": "C2/m", "property": "spin–orbit splittings at the band edges", "method": {"name": "r²SCAN with spin–orbit coupling", "program": "our DFT code", "known_error": "In our tests on 11 semiconductors with no atom heavier than tellurium, r²SCAN's split-off energies were typically 5% under the measured ones (in Carrier and Wei, arXiv:cond-mat/0403409), while its gaps are usually too narrow, and its spin splittings have had only one test against measurement (Sakano et al., arXiv:1205.3005)."}, "notes": ["The bands, and so the gap, were made self-consistent with spin–orbit coupling, with no atom moved.", "The crystal has an inversion, which with time reversal keeps every level twofold, so no band's spins are split.", "Coordinates of k are in the reciprocal axes of the conventional cell.", "The remaining notes are on the crystal's structure and ground state.", "The gap of a halide in r²SCAN+rVV10 is typically 25 to 35% too narrow, by our tests."], "caution": "The crystal's structure or ground state is in some doubt; see the notes after the results.", "values": {"r²SCAN_gap_without_the_coupling_eV": 2.34, "r²SCAN_gap_with_the_coupling_eV": 2.25, "valence_top_at": "zone-boundary point k = (0.5, 0.5, 0)", "conduction_bottom_at": "zone-boundary point k = (1, 0, 0)", "valence_spin_splitting_meV": 0, "valence_spin_splitting_coefficient_α_eV_Å": 0, "conduction_spin_splitting_meV": 0, "conduction_spin_splitting_coefficient_α_eV_Å": 0}, "structure": {"cell": {"a": 12.189, "b": 7.011, "c": 6.952, "beta": 94.58}, "sites": [["In", "4i", 0.3227, 0, 0.7684], ["Hf", "2a", 0, 0, 0], ["I", "4i", 0.1424, 0, 0.3462], ["Cl", "8j", 0.1122, 0.2463, 0.8629]], "relaxed_in": "r²SCAN+rVV10", "starting_structure": "a calculated one from the Alexandria database"}, "ground_state": {"method": "r²SCAN+rVV10", "program": "our DFT code", "energy_above_hull_meV_per_atom": 49, "magnetic_order": "none"}, "repeats": [{"of": "a study of the band edges with spin–orbit coupling", "report": ["VASP calculated the crystal again in r²SCAN with spin–orbit coupling, self-consistently and with no atom moved. VASP's levels were taken at the k-points of our DFT code's edges. The bands without the coupling are our DFT code's.", "Band gap with the coupling: 2.23 eV, indirect, from the zone-boundary point k = (0.5, 0.5, 0) to the zone-boundary point k = (1, 0, 0). Here k is in the reciprocal axes of the conventional cell.", "Without the coupling, neither edge is a threefold level that lies clear of the other bands, so no split-off energy is given.", "The crystal has an inversion, which with time reversal keeps every level twofold, so no band's spins are split."]}], "notes_on_the_results": {"notes": ["Without the coupling, neither edge is a threefold level that lies clear of the other bands, so no split-off energy is given.", "The remaining notes are on the crystal's structure and ground state.", "The crystal's relaxation moved far from the starting structure."]}, "run_times": {"this_property": ["Our DFT code, r²SCAN single point, 2 runs (9 atoms): 6 s (36 k-points) and 23 s (135 k-points) on 4 vCPUs (Intel Xeon).", "Our DFT code, r²SCAN single point with band energies, 3 runs (9 atoms, 36 k-points): from 15 s (bands at 17 k-points) to 36 s (bands at 76 k-points) on 4 vCPUs (Intel Xeon), summing to 85 s.", "Our DFT code, r²SCAN+SOC single point with band energies (9 atoms, 36 k-points, with a search for the band edges over many further k-points): 14 s on 16 vCPUs (Intel Xeon).", "Together these used 11 vCPU-minutes."]}}